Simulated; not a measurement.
{"formula": "PbNbF7", "space_group": "P2_1/m", "property": "refractive index and optical absorption", "method": {"name": "r²SCAN by independent particles, moved to HSE06's gap, without excitons, local fields, phonons or spin–orbit coupling", "program": "dft", "known_error": "In our tests on 54 crystals with direct gaps over 1.2 eV, it missed the refractive index measured below the gap by 3% on average, while Abbe numbers were about a quarter too high, and absorption near the edge was often only half the measured."}, "notes": ["If p, d or f levels of Pb form a band edge, spin–orbit coupling mixes them, which can brighten a weak or forbidden transition, though not one that parity forbids.", "The onsets share the error of HSE06's gap. We have no test on such crystals, and in our tests on other compounds of early transition metals HSE06 was usually wider than the measured gap, mostly an edge of absorption, by 0.4 to 1.0 eV.", "In our tests on five halides of Tl or Pb, HSE06's gap with the coupling was 0.4 to 1.0 eV narrower than the measured one.", "Coordinates of k are in the reciprocal axes of the conventional cell.", "The remaining notes are on the crystal's structure and ground state.", "The gap of a halide in r²SCAN is typically 25 to 35% too narrow, by our tests.", "With spin–orbit coupling a gap in r²SCAN is usually too narrow, so it needn't be nearer the real one than the gap without."], "caution": "Some of these results are doubtful; see the notes after them.", "structure": {"cell": {"a": 4.896, "b": 7.315, "c": 6.802, "beta": 93.96}, "sites": [["Pb", "2e", 0.0117, 0.25, 0.3235], ["Nb", "2e", 0.4637, 0.25, 0.7855], ["F", "2e", 0.1615, 0.25, 0.948], ["F", "2e", 0.5926, 0.25, 0.5121], ["F", "2e", 0.6391, 0.25, 0.0543], ["F", "4f", 0.1943, 0.0774, 0.6396], ["F", "4f", 0.3293, 0.5301, 0.2101]], "relaxed_in": "r²SCAN", "starting_structure": "a calculated one from the Open Quantum Materials Database"}, "values": {"refractive_index_at_long_wavelengths": 1.73, "electronic_permittivity": 2.99, "refractive_index_at_589_nm": 1.75, "refractive_index_at_589_nm_by_polarisation": {"along b": 1.75, "along a": 1.75, "perpendicular to the ab plane": 1.76}, "birefringence_at_long_wavelengths": 0.013, "birefringence_at_589_nm": 0.014, "abbe_number": 46, "onset_of_direct_absorption_at_1_per_μm_eV": 6.01, "onset_above_band_gap_eV": 0.16, "onset_of_direct_absorption_at_10_per_μm_eV": 6.19, "direct_absorption_at_589_nm_per_μm": 0, "efficiency_of_an_ideal_solar_cell_0.5_μm_thick_by_direct_absorption_percent": 0.0}, "ground_state": {"method": "r²SCAN", "program": "dft", "energy_above_hull_meV_per_atom": 0, "magnetic_order": "none"}, "notes_on_the_results": {"notes": ["Every transition is moved up by 1.11 eV, which makes the least direct gap 5.99 eV, as in HSE06. The band gap in HSE06 is 5.86 eV, and without phonons nothing is absorbed between the two.", "The transition across r²SCAN's least direct gap, at the zone-boundary point k = (0, 0, 0.5), is forbidden or nearly so: its Kane energy 2|p|²/m is under 0.01 eV. The first transition at that point whose mean Kane energy is 1 eV or more lies 1.90 eV higher.", "The polarisations' onsets lie close together: their spread, from where one reaches 1 per μm to where all do, is 0.08 eV.", "Up to 13 eV, the mean ε₂, smoothed by 0.1 eV, has peaks of 0.81 at 6.3 eV, 4.9 at 8.0 eV and 4.9 at 9.9 eV.", "Spin–orbit coupling, which is left out, narrows the least direct gap by 0.06 eV, and may move the onsets by as much."]}, "run_times": {"this_property": ["HSE06 single point with band energies (18 atoms, 24 k-points, bands at 4 k-points): 12 s on 16 vCPUs (Intel Xeon).", "r²SCAN single point with independent-particle optics (18 atoms, 72 k-points, 36-point k-mesh for the optics, 139 bands, k·p interpolation between the k-points): 62 s on 4 vCPUs (Intel Xeon).", "r²SCAN single point with independent-particle optics (18 atoms, 72 k-points, 1 k-point for the optics, 44 empty bands): 24 s on 4 vCPUs (Intel Xeon).", "Together these used 8.9 vCPU-minutes."]}}